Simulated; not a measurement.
{"formula": "SrFeIO6", "space_group": "P312", "property": "refractive index and optical absorption", "method": {"name": "r²SCAN by independent particles, moved to HSE06's gap, without excitons, local fields, phonons or spin–orbit coupling", "program": "dft", "known_error": "We have no test on magnets, and in our tests on 54 other crystals with direct gaps over 1.2 eV, it missed the refractive index measured below the gap by 3% on average."}, "notes": ["The onsets share the error of HSE06's gap. In our tests on 44 magnetic insulators of 3d metals, HSE06 missed the measured gap, mostly an edge of absorption, by 0.7 eV on average, and was usually too wide.", "The remaining notes are on the crystal's structure and ground state.", "A non-collinear magnetic order, of which none was calculated, may be lower.", "r²SCAN can choose the wrong magnetic order, or give one to a crystal that really has none."], "caution": "Some of these results are doubtful; see the notes after them.", "structure": {"cell": {"a": 5.202, "c": 5.35}, "sites": [["Sr", "1a", 0, 0, 0], ["Fe", "1d", "1/3", "2/3", 0.5], ["I", "1f", "2/3", "1/3", 0.5], ["O", "6l", 0.3876, 0.0199, 0.7007]], "relaxed_in": "r²SCAN", "starting_structure": "a calculated one, made by putting other elements into a structure from the Materials Project or the Crystallography Open Database and relaxing it with the learned potential PET-OMat"}, "values": {"refractive_index_at_long_wavelengths": 1.84, "electronic_permittivity": 3.4, "refractive_index_at_589_nm": 1.88, "refractive_index_at_589_nm_by_polarisation": {"across c": 1.92, "along c": 1.8}, "birefringence_at_long_wavelengths": 0.103, "birefringence_at_589_nm": 0.12, "abbe_number": 30, "onset_of_direct_absorption_at_1_per_μm_eV": 3.52, "onset_above_band_gap_eV": 0.1, "onset_of_direct_absorption_at_10_per_μm_eV": 4.96, "direct_absorption_at_589_nm_per_μm": 0, "efficiency_of_an_ideal_solar_cell_0.5_μm_thick_by_direct_absorption_percent": 0.9}, "ground_state": {"method": "r²SCAN", "program": "dft", "energy_above_hull_meV_per_atom": 0, "magnetic_order": "antiferromagnetic"}, "notes_on_the_results": {"notes": ["Every transition is moved up by 1.85 eV, which makes the least direct gap 3.46 eV, as in HSE06. The band gap in HSE06 is 3.41 eV, and without phonons nothing is absorbed between the two.", "The transition across r²SCAN's least direct gap is weak: its Kane energy 2|p|²/m is 0.01 eV, as a mean over polarisations (0.02 across c and 0.00 along c). The first transition at that point whose mean Kane energy is 1 eV or more lies 2.90 eV higher.", "Some polarisation reaches 1 per μm at 3.48 eV, and at 3.92 eV all of them do, a spread of 0.45 eV. By axis, it is first reached at 3.50 eV across c and 3.88 eV along c. In between, the strongest absorption falls back to 1.3 per μm, at 3.78 eV.", "Up to 10 eV, the mean ε₂, smoothed by 0.1 eV, has peaks of 0.56 at 4.0 eV, 2.2 at 5.3 eV, 3.3 at 6.7 eV and 2.1 at 8.5 eV.", "The shift exceeds the gap that it corrects, so the strength of the absorption near the edge is uncertain. Where that absorption is strong, the index is uncertain too, even at long wavelengths. In a magnet one shift for all transitions is crude, and those within an ion's own shell, which colour many such crystals, are missing. If p, d or f levels of I form a band edge, spin–orbit coupling mixes them, which can brighten a weak or forbidden transition, though not one that parity forbids, and can shrink the spread between polarisations.", "The order of its spins splits polarisations that the given structure makes alike, so the spread of the onsets is unsure, and the birefringence may owe something to that order.", "The remaining notes are on the crystal's structure and ground state.", "Without a U, the gap in r²SCAN of a compound with moments on an open d shell can be several times too narrow."]}, "run_times": {"this_property": ["HSE06 single point with band energies (18 atoms, 32 k-points, bands at 1 k-point, spin-polarised): 39 s on 16 vCPUs (AMD EPYC).", "r²SCAN single point with independent-particle optics (18 atoms, 192 k-points, 154 bands, k·p interpolation between the k-points, spin-polarised): 1.7 min on 16 vCPUs (AMD EPYC).", "r²SCAN single point with independent-particle optics (18 atoms, 192 k-points, 1 k-point for the optics, 46 empty bands, spin-polarised): 46 s on 16 vCPUs (AMD EPYC).", "Together these used 50 vCPU-minutes."]}}